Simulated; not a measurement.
{"formula": "Mg(ClO4)2·2H2O", "space_group": "C2/m", "property": "relaxed structure and formation energy", "method": {"name": "r²SCAN+rVV10", "program": "dft", "known_error": "On molecular and organic crystals with hydrogen in our tests, none with a Hubbard U, it put 14 formation energies 0.1 eV per atom below their measured enthalpies, and made volumes 5% too small, on average. Its competing phases and elements may have used one too. Put on one zero, their energies agreed within 0.13 meV per atom in nine of ten, but about one magnetic run in fifty ended in another state."}, "notes": ["The hull is built from a list of measured and predicted phases of these elements, in the same method. Most of those were relaxed by a learned potential and then loosely by DFT, which in a few left the potential's cell as it was.", "The formation energy leaves out zero-point energy, which matters with so much hydrogen.", "A label such as O1 counts that element's sites, in the structure's order.", "The formation energy is relative to hcp Mg, H₂ molecules, Cl₂ molecules and O₂ molecules.", "Our list of phases has no other structure of this formula, so none was compared.", "The gap in r²SCAN+rVV10 is typically 20 to 30% too narrow, by our tests."], "structure": {"cell": {"a": 13.952, "b": 5.232, "c": 5.235, "beta": 108.26}, "sites": [["Mg", "2a", 0, 0, 0], ["H", "8j", 0.1539, 0.1484, 0.8249], ["Cl", "4i", 0.3754, 0, 0.6743], ["O", "4i", 0.1207, 0, 0.8675], ["O", "4i", 0.3243, 0, 0.8736], ["O", "4i", 0.3062, 0, 0.4061], ["O", "8j", 0.0598, 0.2756, 0.2922]], "relaxed_in": "r²SCAN+rVV10", "before_relaxation": {"source": "a measured one from the Crystallography Open Database", "space_group": "C2/m", "cell": {"a": 14.388, "b": 5.219, "c": 5.438, "beta": 108.2}, "sites": [["Mg", "2a", 0, 0, 0], ["H", "8j", 0.1719, 0.1262, 0.9377], ["Cl", "4i", 0.3742, 0, 0.6696], ["O", "4i", 0.1183, 0, 0.8516], ["O", "4i", 0.3126, 0, 0.8452], ["O", "4i", 0.3204, 0, 0.39], ["O", "8j", 0.0576, 0.25, 0.2932]]}}, "values": {"formation_energy_eV_per_atom": -0.785, "energy_above_hull_meV_per_atom": 47, "cohesive_energy_eV_per_atom": 3.27, "band_gap_eV": 6.45, "gap_is_direct": false, "least_direct_gap_eV": 6.49, "density_g_per_cm3": 2.37, "volume_Å3_per_atom": 10.67, "magnetic_order": "none", "dimensions_of_bonding": 1, "is_polar": false, "nearest_neighbours_Å": {"H–O": 0.97, "Cl–O": 1.43, "Mg–O": 2.01}, "neighbours": {"Mg": "6 O (2 at 2.01 and 4 at 2.08 Å) [MgO₆ octahedron, angles 86 to 94°]", "H": "1 O at 0.97 Å, facing 1 O at 2.36 Å (O–H···O 162°)", "Cl": "4 O (1 at 1.43, 1 at 1.44 and 2 at 1.46 Å)", "O1": "2 H at 0.97 Å (107° apart) and 1 Mg at 2.01 Å", "O2 and O3": "1 Cl at 1.43 to 1.44 Å", "O4": "1 Cl at 1.46 Å and 1 Mg at 2.08 Å"}, "lowest_mixture_of_other_formulas": [{"formula": "MgCl2·2H2O", "space_group": "C2/m", "share_of_atoms": 0.529, "formation_energy_eV_per_atom": -1.512, "structure_is_from": "the Materials Project"}, {"formula": "O2", "space_group": "C2/m", "share_of_atoms": 0.471, "formation_energy_eV_per_atom": -0.068, "structure_is_from": "the Materials Project"}], "energy_above_that_mixture_meV_per_atom": 47}, "measured": ["Measured at 423 K: a = 14.388 Å, b = 5.219 Å, c = 5.438 Å and β = 108.20° (Robertson and Bish, Acta Crystallographica B, 2010; COD 2104833). That crystal was hot, and may have another form when cold. The relaxed one has no thermal expansion. The relaxed volume is 6.5% smaller. In the measured cell, the relaxed fractional coordinates put every atom but H within 0.25 Å of its measured place, and every H within 0.60 Å. A measured place of H is often rough, above all where it was found with X-rays, which hardly see H and put it too near the atom that it is bonded to. One Cl atom's 4 nearest O in the measured crystal lie at a mean of 1.55 Å, and in the relaxed one the same atoms lie at a mean of 1.45 Å. Either the calculation or the measurement may be at fault, since published coordinates are often much less sure than the cell.", "Measured: formation enthalpy -291.3 kcal/mol for Mg(ClO4)2(H2O)2 (298 K).", "Measured: formation enthalpy -291.3 kcal/mol for Mg(ClO4)2(H2O)2, or -0.7431 eV/atom (298 K).", "Measured: formation enthalpy -1218.2 kJ/mol for Mg(ClO4)2(H2O)2 (298 K)."], "notes_on_the_results": {"notes": ["DFT reaches this structure both by itself and after a learned potential has taken the relaxation's first steps. No distortion of lower symmetry was looked for, except any that an order of spins or orbitals brings, so the crystal may be unstable against one.", "Its volume ends 6% smaller than in the measured structure from which it began. The calculation leaves out thermal and zero-point expansion.", "Through its 6 O, Mg shares corners with 4 Cl. Through its 4 O, Cl shares corners with 2 Mg.", "The strongest bonds, judged by their lengths, form chains, and the shortest contact between those is H–O at 2.36 Å. Between atoms other than H it is O–O at 2.83 Å.", "No moments survive from a start with parallel spins.", "The band gap is indirect, from a point near k = (0.36, 0, 0.42) to Γ. The least direct gap lies at Γ. Here k is in the reciprocal axes of the conventional cell."]}, "run_times": {"relaxation_and_ground_state": ["The learned potential PET-MAD, first guess at the structure, which DFT may not use (17 atoms): 21 s on 4 vCPUs (AMD EPYC).", "r²SCAN+rVV10 single point, 2 runs (17 atoms, 60 k-points, spin-polarised): 6 to 7 s each on 16 vCPUs (AMD EPYC).", "r²SCAN+rVV10 relaxation, 4 runs (17 atoms): from 8 s (32 k-points, 6 steps) to 19 s (60 k-points, 15 steps) on 16 vCPUs (AMD EPYC), summing to 46 s.", "r²SCAN+rVV10 single point with band energies (17 atoms, 60 k-points, bands at 115 k-points): 9 s on 16 vCPUs (AMD EPYC).", "r²SCAN+rVV10 single point with band energies (17 atoms, 60 k-points, bands at 21 k-points): 10 s on 4 vCPUs (AMD EPYC).", "Together these used 20 vCPU-minutes."]}}